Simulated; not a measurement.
{"material": "amorphous SiO₂/largely crystalline HfO₂ with an oxide layer of B, at 10.9×10¹⁴ cations/cm²", "family": "thinner and thicker dipole layers between amorphous silica and largely crystalline hafnia", "design": {"dopant": "B", "codopant": null, "share": 50, "cations": 12}, "added_cations_1e14_per_cm2": {"B": 10.88}, "method": "Learned potentials made this structure. NEP89 quenched the two films, and PET-MAD relaxed them, and then, with every mass set to 25 u, melted the middle of the stack at 5000 K, held it at 3200 K for 4.5 ps, cooled it to 1400 K in 9 ps and then to 100 K, and relaxed it. r²SCAN at 500 eV (PAW, Γ point, dipole correction) then relaxed it for up to 12 steps, towards 0.12 eV/Å. Atoms tagged 0 stayed where the potentials put them, and those tagged 2 moved as one body. The undoped stacks' and crystalline oxides' values were calculated beforehand in the DFT code, with the same PAW files. A threshold shift is the vacuum step of a blank, which is the same stack with a layer of HfO₂, less this stack's. The blank's layer has as many cations as this one. What HSE06 adds to the blank is taken from a blank with eight. No cell was tested for whether bonds still join the silica to the hafnia.", "check_against_measurements": "At this dose the method failed its check. With La, Al and Y, mean shifts from the blank were 0.37 V off, where predicting no shift gives 0.29, though the three came out in the measured order. From the stack with no layer, which wasn't the check's zero, they were 0.20 V off. The measured values were interpolated or scaled from other doses, and the other elements and quantities are unchecked at this one. No measured shift was compared for B.", "limits": "There is no silicon channel, gate metal or fixed charge, and the layer was put at the interface by hand. The potentials have no explicit long-range electrostatics. PET-MAD's energies favour large dipoles more than r²SCAN's do, so it probably exaggerates differences between layers. The slab's free faces can set its gap. The melt's height is fixed by an assumed volume for each oxide, which the added thickness mostly repeats.", "note": "This is one small glass. Its step scatters from glass to glass by 0.6 to 1.2 V, depending on the layer, so only the mean of many is a prediction. A state's shares are as the DFT code divides it among the atoms, and another division would give other shares.", "zero_of_the_shifts": "The blank only adds HfO₂ to HfO₂, which should shift nothing, yet its vacuum step lies 0.41 ± 0.05 V from that of the stack with no layer, for an unknown cause. So the zero of these shifts is unsure by about that much, and those from the blank were mostly more negative than the measured ones. This layer's mean shift is negative from the blank and positive from the stack with no layer, so the calculation doesn't show which way it moves a threshold.", "threshold_shift_of_all_cells_V": {"mean": -0.184, "standard_error": 0.105, "cells": 127, "mean_from_the_stack_with_no_layer": 0.22}, "r2SCAN": {"vacuum_step_hafnia_less_silica_eV": -1.533, "slab_gap_eV": 3.676, "highest_filled_state_shares": {"Si": 0.01, "O": 0.94, "Hf": 0.03, "B": 0.02}, "lowest_empty_state_shares": {"Si": 0.0, "O": 0.4, "Hf": 0.6, "B": 0.0}, "threshold_shift_V": 0.017, "largest_force_left_eV_per_angstrom": 0.087, "dopants": {"B": {"effective_coordination_number": 2.97, "oxygen_bond_angstrom": 1.37, "share_of_its_oxygens_on_Si": 0.29, "share_of_its_oxygens_on_Hf": 0.46}}, "Si_O_Si_bridges": 44, "oxygens_on_one_Si": 8, "O_O_bonds": 0}, "structure_from_the_learned_potentials": {"cell_angstrom": [10.5, 10.5, 30.0], "elements": "Si Si O O O Si O Si Si O O Si O O Si O O O O O O Si O O Si Si Si Si O O O Si O O O O Si O Si O O O O O Si O O O Si O O Si O Si O O Si O O O Si O Si O O O O O Si O Si O Hf O Hf O O O O O O O O O Hf Hf Hf Hf O O O O O O O Hf Hf Hf O O O O O Hf Hf O O O O Hf O Hf O O O Hf O Hf Hf O Hf O O Hf O O O O Hf Hf Hf O Hf O O O O O Hf O Hf O O O O B O O O B O B B B O O O B O O B O B B O O B O B O B O O O", "tags": "110100111011100001001011010000100110001000000011011111000101111100111011111111111121212121222112112221222221222212122122121212212121112121111222111111111111111111111111111111", "positions_angstrom": [[10.269, 3.729, 12.497], [5.829, 7.558, 9.714], [6.332, 1.3, 5.363], [3.96, 3.98, 11.702], [5.314, 8.679, 8.57], [4.929, 1.329, 6.216], [5.656, 2.078, 12.369], [7.852, 3.756, 10.71], [0.424, 9.227, 12.05], [9.841, 3.925, 7.09], [6.488, 4.379, 11.354], [0.308, 0.001, 14.933], [1.387, 3.727, 11.679], [1.359, 10.039, 5.609], [8.41, 9.022, 7.557], [3.289, 8.158, 5.79], [5.456, 6.79, 6.586], [9.067, 4.351, 11.577], [3.045, 9.826, 7.802], [9.927, 9.384, 7.128], [4.564, 6.672, 10.192], [8.284, 3.799, 7.551], [2.232, 1.435, 10.446], [9.523, 0.875, 15.372], [10.483, 0.13, 6.254], [1.048, 6.447, 13.445], [7.74, 1.018, 6.137], [6.879, 6.454, 7.28], [4.402, 2.863, 6.296], [0.426, 1.409, 7.125], [10.265, 2.131, 11.563], [3.821, 6.833, 6.569], [3.861, 0.31, 5.526], [7.914, 1.446, 13.448], [10.138, 2.891, 13.88], [8.003, 7.577, 6.952], [0.567, 2.962, 7.516], [3.082, 6.84, 8.047], [0.967, 2.416, 10.588], [7.867, 2.301, 7.124], [8.279, 9.181, 9.149], [9.19, 0.723, 5.383], [6.716, 6.516, 8.9], [3.444, 5.372, 5.942], [4.472, 10.071, 8.576], [1.948, 3.514, 6.942], [7.129, 8.72, 16.361], [3.85, 10.272, 10.096], [2.856, 9.693, 6.172], [0.072, 5.215, 13.254], [7.726, 2.162, 10.833], [3.532, 5.851, 9.23], [6.797, 8.043, 10.907], [8.879, 2.132, 14.544], [8.104, 3.951, 9.143], [0.556, 2.949, 9.134], [3.469, 4.04, 6.892], [0.753, 7.723, 12.513], [7.447, 10.14, 6.919], [0.361, 10.192, 13.345], [7.093, 1.361, 12.069], [1.673, 0.781, 15.333], [2.631, 4.846, 11.704], [2.506, 5.845, 12.953], [3.98, 4.497, 8.397], [5.157, 0.792, 7.75], [2.349, 5.509, 10.256], [7.099, 10.368, 11.477], [5.408, 3.692, 12.373], [7.414, 4.981, 6.856], [7.954, 9.204, 10.749], [9.437, 9.137, 11.396], [7.645, 6.293, 20.311], [0.622, 7.598, 19.085], [7.697, 1.028, 20.568], [8.075, 3.299, 15.329], [2.412, 7.666, 20.974], [9.466, 3.527, 17.186], [5.839, 2.423, 20.99], [9.414, 10.408, 20.71], [6.138, 7.944, 20.812], [0.577, 2.327, 19.046], [2.394, 9.425, 24.629], [2.621, 3.252, 17.175], [2.392, 2.741, 23.103], [2.164, 3.659, 19.052], [5.891, 7.99, 23.109], [9.461, 8.838, 19.339], [4.142, 6.586, 22.623], [5.918, 5.214, 20.771], [9.393, 9.421, 24.634], [7.642, 9.108, 22.816], [2.391, 1.365, 24.576], [9.345, 7.711, 20.984], [8.66, 5.507, 16.172], [4.144, 0.075, 24.201], [2.256, 8.845, 19.291], [9.37, 3.63, 19.138], [2.392, 6.615, 24.578], [0.642, 9.108, 22.813], [0.645, 6.587, 22.622], [5.813, 6.659, 18.26], [0.642, 3.858, 22.81], [5.892, 2.742, 23.103], [7.643, 0.074, 24.202], [2.39, 4.173, 24.63], [7.641, 6.588, 22.623], [2.556, 2.372, 20.75], [4.141, 1.337, 22.619], [7.643, 5.325, 24.202], [0.645, 1.336, 22.618], [9.392, 2.74, 23.103], [9.373, 2.408, 20.974], [5.894, 4.169, 24.632], [3.64, 7.221, 18.881], [4.142, 5.325, 24.204], [7.644, 1.336, 22.619], [7.284, 6.758, 16.802], [0.643, 5.324, 24.201], [9.393, 6.612, 24.576], [0.633, 0.998, 20.483], [4.143, 3.859, 22.815], [2.3, 5.078, 20.771], [9.392, 7.99, 23.107], [7.42, 9.614, 19.523], [4.146, 9.111, 22.812], [9.392, 1.36, 24.572], [0.598, 4.879, 18.942], [2.394, 7.991, 23.106], [4.075, 0.956, 20.543], [0.643, 0.075, 24.199], [9.297, 5.163, 20.672], [4.019, 6.023, 20.546], [3.947, 10.086, 18.728], [5.892, 9.419, 24.637], [5.799, 10.326, 20.915], [9.393, 4.171, 24.63], [2.392, 10.316, 20.751], [5.978, 3.598, 19.359], [7.639, 2.25, 19.043], [0.575, 6.202, 20.523], [5.894, 1.359, 24.57], [7.643, 3.859, 22.813], [5.89, 6.61, 24.578], [4.471, 7.858, 16.749], [4.234, 9.847, 14.586], [7.55, 4.766, 18.857], [4.879, 1.676, 18.686], [4.132, 4.399, 19.178], [4.853, 0.421, 18.063], [5.414, 4.325, 13.839], [2.575, 0.106, 10.546], [2.822, 1.287, 14.792], [3.328, 8.235, 16.141], [8.337, 7.294, 18.608], [6.059, 5.848, 15.542], [5.663, 0.037, 17.062], [4.648, 7.216, 17.954], [1.657, 9.712, 11.066], [3.705, 0.489, 14.08], [3.366, 3.397, 16.061], [3.338, 8.837, 14.924], [8.756, 4.145, 16.226], [1.079, 8.043, 15.799], [1.116, 6.955, 14.995], [3.225, 2.569, 14.964], [6.414, 9.212, 20.37], [0.63, 10.056, 18.923], [5.288, 4.84, 15.106], [0.189, 9.065, 15.724], [6.132, 9.588, 16.118], [5.555, 9.702, 14.864], [4.342, 4.366, 16.012], [2.107, 8.128, 16.783]]}, "structure_after_r2SCAN": {"cell_angstrom": [10.5, 10.5, 30.0], "elements": "Si Si O O O Si O Si Si O O Si O O Si O O O O O O Si O O Si Si Si Si O O O Si O O O O Si O Si O O O O O Si O O O Si O O Si O Si O O Si O O O Si O Si O O O O O Si O Si O Hf O Hf O O O O O O O O O Hf Hf Hf Hf O O O O O O O Hf Hf Hf O O O O O Hf Hf O O O O Hf O Hf O O O Hf O Hf Hf O Hf O O Hf O O O O Hf Hf Hf O Hf O O O O O Hf O Hf O O O O B O O O B O B B B O O O B O O B O B B O O B O B O B O O O", "tags": "110100111011100001001011010000100110001000000011011111000101111100111011111111111121212121222112112221222221222212122122121212212121112121111222111111111111111111111111111111", "positions_angstrom": [[10.267, 3.588, 12.503], [5.812, 7.543, 9.711], [6.332, 1.3, 5.363], [3.965, 3.808, 11.546], [5.314, 8.679, 8.57], [4.929, 1.329, 6.216], [5.682, 1.952, 12.299], [7.869, 3.692, 10.698], [0.481, 9.004, 11.97], [9.841, 3.925, 7.09], [6.486, 4.288, 11.31], [0.514, -0.242, 14.855], [1.4, 3.592, 11.645], [1.359, 10.039, 5.609], [8.41, 9.022, 7.557], [3.289, 8.158, 5.79], [5.456, 6.79, 6.586], [9.071, 4.254, 11.604], [3.045, 9.826, 7.802], [9.927, 9.384, 7.128], [4.547, 6.655, 10.191], [8.284, 3.799, 7.551], [2.141, 1.284, 10.384], [9.68, 0.565, 15.249], [10.483, 0.13, 6.254], [1.14, 6.26, 13.398], [7.74, 1.018, 6.137], [6.879, 6.454, 7.28], [4.402, 2.863, 6.296], [0.426, 1.409, 7.125], [10.253, 2.029, 11.551], [3.821, 6.833, 6.569], [3.861, 0.31, 5.526], [7.943, 1.242, 13.4], [10.099, 2.746, 13.881], [8.003, 7.577, 6.952], [0.567, 2.962, 7.516], [3.082, 6.84, 8.047], [0.94, 2.324, 10.557], [7.867, 2.301, 7.124], [8.279, 9.181, 9.149], [9.19, 0.723, 5.383], [6.716, 6.516, 8.9], [3.444, 5.372, 5.942], [4.472, 10.071, 8.576], [1.948, 3.514, 6.942], [7.435, 8.218, 16.37], [3.858, 10.232, 10.097], [2.856, 9.693, 6.172], [0.139, 5.044, 13.269], [7.762, 2.094, 10.804], [3.518, 5.842, 9.225], [6.806, 7.965, 10.908], [8.94, 1.823, 14.518], [8.104, 3.951, 9.143], [0.556, 2.949, 9.134], [3.469, 4.04, 6.892], [0.818, 7.497, 12.421], [7.447, 10.14, 6.919], [0.522, 9.943, 13.276], [7.128, 1.257, 12.018], [1.876, 0.56, 15.176], [2.65, 4.691, 11.63], [2.589, 5.656, 12.907], [3.98, 4.497, 8.397], [5.157, 0.792, 7.75], [2.334, 5.44, 10.233], [7.132, 10.281, 11.416], [5.393, 3.553, 12.269], [7.414, 4.981, 6.856], [7.981, 9.098, 10.74], [9.46, 8.957, 11.389], [7.894, 5.528, 20.326], [0.85, 6.86, 19.089], [7.927, 0.268, 20.57], [8.108, 2.815, 15.488], [2.662, 6.896, 20.962], [9.696, 2.936, 17.19], [6.095, 1.647, 21.003], [9.652, 9.65, 20.726], [6.369, 7.171, 20.809], [0.836, 1.592, 19.024], [2.636, 8.618, 24.632], [2.856, 2.814, 17.118], [2.634, 1.934, 23.107], [2.413, 2.947, 19.041], [6.134, 7.182, 23.112], [9.689, 8.092, 19.365], [4.384, 5.779, 22.626], [6.153, 4.471, 20.784], [9.636, 8.614, 24.637], [7.884, 8.301, 22.82], [2.634, 0.558, 24.579], [9.589, 6.938, 20.991], [8.874, 4.969, 16.257], [4.386, -0.732, 24.204], [2.475, 8.11, 19.27], [9.612, 2.893, 19.139], [2.635, 5.808, 24.582], [0.885, 8.301, 22.816], [0.888, 5.78, 22.625], [6.011, 5.964, 18.167], [0.884, 3.051, 22.814], [6.135, 1.934, 23.107], [7.886, -0.733, 24.205], [2.632, 3.366, 24.633], [7.883, 5.781, 22.626], [2.785, 1.611, 20.763], [4.384, 0.53, 22.623], [7.885, 4.518, 24.205], [0.887, 0.529, 22.621], [9.635, 1.933, 23.106], [9.62, 1.63, 20.969], [6.136, 3.362, 24.636], [3.847, 6.49, 18.836], [4.384, 4.518, 24.208], [7.886, 0.529, 22.622], [7.498, 6.254, 16.773], [0.886, 4.517, 24.204], [9.635, 5.804, 24.58], [0.869, 0.252, 20.471], [4.385, 3.052, 22.819], [2.555, 4.322, 20.756], [9.635, 7.183, 23.111], [7.65, 8.863, 19.553], [4.388, 8.304, 22.815], [9.635, 0.553, 24.575], [0.847, 4.146, 18.952], [2.636, 7.184, 23.11], [4.288, 0.198, 20.556], [0.886, -0.732, 24.203], [9.554, 4.398, 20.675], [4.262, 5.293, 20.52], [4.159, 9.394, 18.698], [6.134, 8.612, 24.641], [5.995, 9.548, 20.91], [9.636, 3.364, 24.634], [2.622, 9.55, 20.752], [6.213, 2.859, 19.394], [7.88, 1.493, 19.049], [0.83, 5.451, 20.52], [6.136, 0.552, 24.574], [7.886, 3.052, 22.817], [6.132, 5.803, 24.582], [4.662, 7.29, 16.746], [4.518, 9.503, 14.718], [7.785, 4.014, 18.902], [5.043, 1.009, 18.714], [4.389, 3.679, 19.181], [5.057, -0.237, 18.077], [5.339, 4.163, 13.733], [2.545, -0.023, 10.485], [3.085, 1.026, 14.767], [3.544, 7.824, 16.216], [8.524, 6.584, 18.64], [6.276, 5.484, 15.437], [5.912, -0.552, 17.097], [4.838, 6.532, 17.892], [1.669, 9.519, 10.953], [4.1, 0.214, 14.281], [3.516, 3.13, 15.984], [3.547, 8.58, 15.083], [8.919, 3.611, 16.32], [1.309, 7.8, 15.796], [1.28, 6.763, 14.938], [3.411, 2.346, 14.854], [6.633, 8.447, 20.378], [0.85, 9.325, 18.928], [5.347, 4.609, 15.023], [0.499, 8.876, 15.737], [6.42, 9.07, 16.125], [5.836, 9.193, 14.884], [4.379, 4.205, 15.944], [2.303, 7.712, 16.832]]}, "run_times": ["melt and quench of 2 cells with the learned potential PET-MAD, 64 runs (174 atoms): 2,327 to 4,877 s each on 4 vCPUs (AMD EPYC, Intel Xeon).", "r²SCAN relaxation, 128 runs (174 atoms): 106 to 581 s each on 16 vCPUs (AMD EPYC, Intel Xeon).", "HSE06 single point, 4 runs (174 atoms): 406 to 969 s each on 16 vCPUs (AMD EPYC, Intel Xeon)."]}